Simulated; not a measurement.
{"formula": "Sr16Mn8O29", "space_group": "P1", "property": "magnetic ordering temperature, exchange couplings and magnons", "method": {"name": "r²SCAN linear response, with a classical Monte Carlo", "program": "The DFT code and UppASD 6.0.2"}, "notes": ["These values belong to the calculated collinear order, which may well not be the real one, and another order would have others.", "The spins are turned slightly, with all the electrons free to relax, and the energy is mapped on E = −Σ J e·e over pairs of unit vectors, so a positive J favours parallel spins.", "The response leaves out the U with which the crystal was relaxed.", "The model leaves out anisotropy, which can hold a collinear order against a small gain.", "The Curie–Weiss temperature is much rougher than an ordering temperature, and can have the wrong sign where couplings compete.", "A coupling's neighbours are the number of such pairs that an atom of its first site has, on average.", "An element's sites are numbered as they come in the structure.", "The remaining notes are on the crystal's structure and ground state.", "In our tests on oxides, the gap in r²SCAN with a U missed measured ones by 0.5 eV on average, and was about as often too wide as too narrow.", "r²SCAN+U can choose the wrong magnetic order, or give one to a crystal that really has none."], "caution": "Some of these results are doubtful; see the notes after them.", "values": {"curie_temperature_K": null, "mean_field_temperature_K": null, "curie_weiss_temperature_K": -94, "model_keeps_the_order": false, "magnon_bandwidth_meV": null, "mean_spins_with_what_they_induce_μB": {"Mn1": 3.9, "Mn2": 3.09, "Mn3": 3.09, "Mn4": 3.86, "Mn5": 3.85, "Mn6": 3.86, "Mn7": 3.85, "Mn8": 3.89}, "chief_couplings": [{"pair": "Mn1–Mn8", "distance_Å": 3.72, "neighbours": 1, "spins": "opposed", "J_meV": -34.7}, {"pair": "Mn4–Mn5", "distance_Å": 3.74, "neighbours": 1, "spins": "opposed", "J_meV": -28.1}, {"pair": "Mn6–Mn7", "distance_Å": 3.75, "neighbours": 1, "spins": "opposed", "J_meV": -27.5}, {"pair": "Mn6–Mn7", "distance_Å": 11.55, "neighbours": 1, "spins": "opposed", "J_meV": -1.3}, {"pair": "Mn6–Mn7", "distance_Å": 11.55, "neighbours": 1, "spins": "opposed", "J_meV": 0.0}, {"pair": "Mn2–Mn3", "distance_Å": 3.76, "neighbours": 1, "spins": "opposed", "J_meV": -15.5}, {"pair": "Mn5–Mn7", "distance_Å": 3.79, "neighbours": 1, "spins": "opposed", "J_meV": -15.4}, {"pair": "Mn2–Mn8", "distance_Å": 3.79, "neighbours": 1, "spins": "opposed", "J_meV": -18.7}, {"pair": "Mn4–Mn6", "distance_Å": 3.82, "neighbours": 1, "spins": "opposed", "J_meV": -24.9}, {"pair": "Mn2–Mn4", "distance_Å": 3.85, "neighbours": 1, "spins": "parallel", "J_meV": 30.8}, {"pair": "Mn6–Mn8", "distance_Å": 3.86, "neighbours": 1, "spins": "parallel", "J_meV": 13.9}, {"pair": "Mn3–Mn6", "distance_Å": 3.86, "neighbours": 1, "spins": "parallel", "J_meV": 31.5}, {"pair": "Mn1–Mn4", "distance_Å": 3.87, "neighbours": 1, "spins": "parallel", "J_meV": 15.0}, {"pair": "Mn1–Mn3", "distance_Å": 3.82, "neighbours": 1, "spins": "opposed", "J_meV": -16.4}]}, "structure": {"cell": {"a": 6.829, "b": 10.244, "c": 10.803, "alpha": 90.12, "beta": 90.06, "gamma": 104.39}, "sites": [["Sr", "1a", 0, 0, 0], ["Sr", "1a", 0.0031, 0.9868, 0.5052], ["Sr", "1a", 0.1775, 0.5864, 0.2625], ["Sr", "1a", 0.1966, 0.6032, 0.765], ["Sr", "1a", 0.2336, 0.231, 0.2506], ["Sr", "1a", 0.2566, 0.2436, 0.7556], ["Sr", "1a", 0.4243, 0.8469, 0.5083], ["Sr", "1a", 0.4464, 0.8504, 0.0034], ["Sr", "1a", 0.4817, 0.493, 0.512], ["Sr", "1a", 0.5067, 0.491, 0.01], ["Sr", "1a", 0.6766, 0.0841, 0.2491], ["Sr", "1a", 0.6817, 0.1011, 0.7543], ["Sr", "1a", 0.7359, 0.7343, 0.2607], ["Sr", "1a", 0.754, 0.7502, 0.764], ["Sr", "1a", 0.9284, 0.3508, 0.0065], ["Sr", "1a", 0.9446, 0.3374, 0.5082], ["Mn", "1a", 0.2128, 0.9153, 0.253], ["Mn", "1a", 0.2171, 0.921, 0.7595], ["Mn", "1a", 0.463, 0.1677, 0.006], ["Mn", "1a", 0.4708, 0.1692, 0.5055], ["Mn", "1a", 0.7111, 0.4151, 0.2613], ["Mn", "1a", 0.7202, 0.4201, 0.755], ["Mn", "1a", 0.9581, 0.665, 0.5085], ["Mn", "1a", 0.9725, 0.6725, 0.0078], ["O", "1a", 0.081, 0.7852, 0.6406], ["O", "1a", 0.083, 0.7872, 0.3686], ["O", "1a", 0.105, 0.8057, 0.8946], ["O", "1a", 0.1811, 0.5826, 0.5182], ["O", "1a", 0.2142, 0.6006, 0.018], ["O", "1a", 0.2276, 0.2493, 0.0065], ["O", "1a", 0.2474, 0.2538, 0.4965], ["O", "1a", 0.3286, 0.0307, 0.1207], ["O", "1a", 0.3331, 0.036, 0.6332], ["O", "1a", 0.3464, 0.0525, 0.8748], ["O", "1a", 0.355, 0.0552, 0.3773], ["O", "1a", 0.4355, 0.8269, 0.2478], ["O", "1a", 0.4525, 0.8436, 0.7581], ["O", "1a", 0.471, 0.4831, 0.2682], ["O", "1a", 0.4962, 0.5072, 0.7495], ["O", "1a", 0.5781, 0.284, 0.142], ["O", "1a", 0.5889, 0.2944, 0.8905], ["O", "1a", 0.6056, 0.3056, 0.6195], ["O", "1a", 0.6988, 0.0931, 0.0047], ["O", "1a", 0.7109, 0.096, 0.4976], ["O", "1a", 0.721, 0.7375, 0.5163], ["O", "1a", 0.748, 0.7572, 0.0163], ["O", "1a", 0.8163, 0.5204, 0.4042], ["O", "1a", 0.8502, 0.549, 0.8674], ["O", "1a", 0.8532, 0.5554, 0.1361], ["O", "1a", 0.9321, 0.3286, 0.2658], ["O", "1a", 0.9616, 0.3494, 0.7485], ["O", "1a", 0.9705, 0.9831, 0.2447], ["O", "1a", 0.9809, -0.0006, 0.7562]], "relaxed_in": "r²SCAN+U (U = 1.7 eV on Mn)", "starting_structure": "a calculated one from the Materials Project"}, "ground_state": {"method": "r²SCAN+U", "program": "dft", "energy_above_hull_meV_per_atom": 0, "magnetic_order": "ferrimagnetic", "kind_of_order_is_decided_in_this_method": null}, "notes_on_the_results": {"notes": ["In this calculation it is an insulator. The moments on O1 (0.10 μB), O2 (0.16 μB), O9 (0.13 μB), O11 (0.15 μB), O16 (0.11 μB), O17 (0.12 μB), O24 (0.15 μB) and O25 (0.15 μB) count as induced, and not as spins. Induced moments are by Hirshfeld's partitioning.", "All of one atom's couplings add up to: Mn1 +74.1, Mn2 +51.6, Mn3 +47.4, Mn4 +95.3, Mn5 +38.1, Mn6 +95.2, Mn7 +38.9, Mn8 +76.0 meV. In such a sum each counts as positive where it favours this order. The model fades them out between 7 and 14 Å, and each sum is of the faded ones, though the chief couplings are given whole. Couplings that aren't listed change these sums markedly. In the model, parallel spins lie 44 meV per spin above this order, with the structure held.", "Cooled in UppASD, the model ends in a spiral or canted state, 2.3 meV per spin below this order. That gain is 6.5% of the cooled state's energy. In that state the Mn3–Mn5 pairs at 3.84 Å that are parallel in this order have a mean cosine of −0.62, and the Mn2–Mn7 pairs at 3.87 Å that are parallel in this order have a mean cosine of −0.58.", "In a classical Monte Carlo (UppASD) the cooled state orders at 57 K, against 278 K in mean field. Since that state isn't the collinear order that was calculated, neither of its temperatures is given as a value. Couplings from small turns may not hold so far from the calculated order, so they suggest only that turning some spins would lower it. In one direction its order has next to no stiffness, since its layers or chains are hardly coupled or since couplings cancel, and a lone layer or chain of such spins never quite orders. So the Monte Carlo's figure is only an estimate: the temperature at which the order spreads across the finite sample that was simulated, or across one of its layers. Whether and where the real crystal orders would depend on its anisotropy and on quantum fluctuations, which are left out.", "The response is on a k-mesh of 32 points, with a smearing of 0.05 eV.", "With the same couplings, quantum spins that all had one S would have mean-field and Curie–Weiss temperatures (S + 1)/S times as large as these classical ones. But the model's moments differ in size, and if the real spins do too, no such factor holds.", "For Cr, Mn, Fe and Ni, r²SCAN's couplings are usually too strong (judging by Alaei et al., arXiv:2504.15764). Classical spins order too low, which partly hides that in the temperature.", "The remaining notes are on the crystal's structure and ground state.", "Whether the kind of order is decided isn't given, since it didn't pass our checks.", "Its opposed Mn moments are equal, as in an antiferromagnet, and it counts as ferrimagnetic only because no symmetry relates their sites."]}, "run_times": {"this_property": ["r²SCAN single point (53 atoms, 24 k-points, spin-polarised, light settings): 1.9 min on 16 vCPUs (AMD EPYC).", "r²SCAN single point with exchange couplings (53 atoms, 32 k-points, spin-polarised): 9.5 min on 16 vCPUs (Intel Xeon).", "UppASD, classical Heisenberg Monte Carlo temperature scan with the model's ground state (8 spins and 504 couplings per cell, supercells of some thousands of spins): 4.5 min on 2 vCPUs (AMD EPYC).", "Together these used 3.2 vCPU-hours."]}}